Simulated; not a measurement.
{"formula": "Y5Mg", "space_group": "C2/m", "property": "plasma frequency and Fermi velocity", "method": {"name": "r²SCAN", "program": "The DFT code and BoltzTraP2 26.3.1", "known_error": "In our tests on 28 metals, its plasma frequencies missed the measured ones by 13% in the median and were mostly too high, most of all in the magnets Fe and FeSn, at 1.7 and 2.6 times the measured."}, "notes": ["BoltzTraP2 interpolated the bands from 851 irreducible k-points. The sums over the Fermi surface are at 300 K, without spin–orbit coupling. The plasma frequency is Drude's, unscreened. All electrons are taken to have one mean free path λ, which isn't calculated. Correlations that make electrons heavier are left out.", "These are the figures of the magnetic order that is given, and can change much with that order."], "caution": "The crystal's structure or ground state is in some doubt; see the notes after the results.", "values": {"plasma_frequency_eV": 1.92, "rms_fermi_velocity_1e5_m_per_s": 1.76, "resistivity_times_mean_free_path_1e-16_ohm_m2": 25.6, "lowest_plasma_frequency_eV": 1.54, "highest_plasma_frequency_eV": 2.2, "resistivity_times_mean_free_path_along_best_axis_1e-16_ohm_m2": 19.3, "resistivity_times_mean_free_path_along_worst_axis_1e-16_ohm_m2": 38.4}, "structure": {"cell": {"a": 11.993, "b": 5.474, "c": 6.869, "beta": 123.13}, "sites": [["Y", "2a", 0, 0, 0], ["Y", "4i", 0.3056, 0, 0.6622], ["Y", "4i", 0.3531, 0, 0.1972], ["Mg", "2c", 0, 0, 0.5]], "relaxed_in": "r²SCAN", "starting_structure": "a calculated one from the Alexandria database"}, "ground_state": {"method": "r²SCAN", "program": "dft", "energy_above_hull_meV_per_atom": 66, "magnetic_order": "antiferromagnetic"}, "notes_on_the_results": {"notes": ["The plasma frequency is 2.20 eV along b, 1.96 at 3° from a and 1.54 at 3° from the normal to the ab plane, with a root mean square of 1.92. On their own k-mesh, these sums have 1.43 states per eV and atom at the Fermi level.", "The resistivity times λ is 19.3 × 10⁻¹⁶ Ω m² along b, 25.4 at 2° from a and 38.4 at 2° from the normal to the ab plane, with a harmonic mean of 25.6.", "The remaining notes are on the crystal's structure and ground state.", "Another structure of this formula, one from Alexandria in space group P4/mmm, lies 32 meV per atom below the crystal.", "Only some starts reach its moments, and DFT often gives such a metal moments that the real one lacks, so this one's may not be real."]}, "run_times": {"this_property": ["r²SCAN single point with band energies, 5 runs (6 atoms, 480 k-points, spin-polarised): from 47 s to 1.8 min (both of those: bands at 320 k-points) on 16 vCPUs, summing to 7.2 min.", "BoltzTraP2, band interpolation and Boltzmann transport, 3 runs (6 atoms, 12 bands): from 4 s (119 irreducible k-points) to 12 s (851 irreducible k-points) on 4 vCPUs (Intel Xeon), summing to 21 s.", "Together these used 1.9 vCPU-hours."]}}